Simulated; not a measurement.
{"formula": "Zr2TiAgC", "space_group": "P4/mmm", "property": "plasma frequency and Fermi velocity", "method": {"name": "r²SCAN", "program": "The DFT code and BoltzTraP2 26.3.1", "known_error": "In our tests on 28 metals, its plasma frequencies missed the measured ones by 13% in the median and were mostly too high, most of all in the magnets Fe and FeSn, at 1.7 and 2.6 times the measured."}, "notes": ["BoltzTraP2 interpolated the bands from 216 irreducible k-points. The sums over the Fermi surface are at 300 K, without spin–orbit coupling. The plasma frequency is Drude's, unscreened. All electrons are taken to have one mean free path λ, which isn't calculated. Correlations that make electrons heavier are left out."], "structure": {"cell": {"a": 4.531, "c": 4.216}, "sites": [["Zr", "2e", 0, 0.5, 0.5], ["Ti", "1a", 0, 0, 0], ["Ag", "1c", 0.5, 0.5, 0], ["C", "1b", 0, 0, 0.5]], "relaxed_in": "r²SCAN", "starting_structure": "a calculated one from the Alexandria database"}, "values": {"plasma_frequency_eV": 3.39, "rms_fermi_velocity_1e5_m_per_s": 3.82, "resistivity_times_mean_free_path_1e-16_ohm_m2": 17.1, "lowest_plasma_frequency_eV": 3.1, "highest_plasma_frequency_eV": 3.52, "resistivity_times_mean_free_path_along_best_axis_1e-16_ohm_m2": 16.4, "resistivity_times_mean_free_path_along_worst_axis_1e-16_ohm_m2": 18.7}, "ground_state": {"method": "r²SCAN", "program": "dft", "energy_above_hull_meV_per_atom": 97, "magnetic_order": "none"}, "notes_on_the_results": {"notes": ["The plasma frequency is 3.52 eV in the ab plane and 3.10 along c, with a root mean square of 3.39. On their own k-mesh, these sums have 0.52 states per eV and atom at the Fermi level.", "The resistivity times λ is 16.4 × 10⁻¹⁶ Ω m² in the ab plane and 18.7 along c, with a harmonic mean of 17.1."]}, "run_times": {"this_property": ["r²SCAN single point with band energies, 3 runs (5 atoms, 490 k-points): from 5 s (bands at 96 k-points) to 20 s (bands at 320 k-points) on 4 vCPUs, summing to 31 s.", "BoltzTraP2, band interpolation and Boltzmann transport, 2 runs (5 atoms, 5 bands): 3 s (96 irreducible k-points) and 4 s (216 irreducible k-points) on 4 vCPUs (AMD EPYC).", "Together these used 2.5 vCPU-minutes."]}}